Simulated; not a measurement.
{"formula": "Ag2MnF8", "space_group": "C2/m", "property": "Bader charges", "method": {"name": "r²SCAN+U (U = 1.7 eV on Mn), with Bader's analysis of the density", "program": "our DFT code", "known_error": "In our tests on over 100 crystals, our DFT code's and VASP's mean charges of an element differed by 0.01 e in the median, and by about 0.3 e at most, in perchlorates, where our DFT code's match a calculation with all the electrons."}, "notes": ["A Bader charge is not an oxidation state: in a salt it's usually smaller, and in an alloy it also counts how the atoms share the space.", "Our own script averages the atoms' charges, and gives any maximum of the density on a bond between two like atoms of a non-metal or metalloid to those atoms.", "The remaining notes are on the crystal's structure and ground state.", "r²SCAN+U can choose the wrong magnetic order, or give one to a crystal that really has none."], "caution": "The crystal's structure or ground state is in some doubt; see the notes after the results.", "values": {"mean_charges_e": {"Ag": 1.33, "Mn": 2.27, "F": -0.62}, "mean_basin_volumes_Å3": {"Ag": 15.5, "Mn": 6.2, "F": 13.4}}, "structure": {"cell": {"a": 8.875, "b": 7.045, "c": 4.638, "beta": 94.54}, "sites": [["Ag", "4i", 0.359, 0, 0.7399], ["Mn", "2a", 0, 0, 0], ["F", "4i", 0.1242, 0, 0.7036], ["F", "4i", 0.412, 0, 0.2536], ["F", "8j", 0.1194, 0.1798, 0.1784]], "relaxed_in": "r²SCAN+U (U = 1.7 eV on Mn)", "starting_structure": "a calculated one from the Alexandria database"}, "ground_state": {"method": "r²SCAN+U", "program": "our DFT code", "energy_above_hull_meV_per_atom": 39, "magnetic_order": "antiferromagnetic"}, "notes_on_the_results": {"notes": ["The remaining notes are on the crystal's structure and ground state.", "The crystal has moments on Ag, which has no U, and in our tests on such compounds the gap in r²SCAN+U was typically a third of HSE06's."]}, "run_times": {"this_property": ["Our DFT code, r²SCAN+U single point with Bader charges (22 atoms, 144 k-points, spin-polarised): 30 s on 16 vCPUs (AMD EPYC)."]}}